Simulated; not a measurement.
{"formula": "Y2Fe2RhIr2B4", "space_group": "Fmmm", "property": "magnetic ground state among collinear orders", "method": {"name": "r²SCAN", "program": "dft", "known_error": "On metals of V to Ni other than oxides and halides in our tests, it told rightly whether a magnet has a net moment or is an antiferromagnet in 82 of 96, made strong magnets' net moments 14% too large on average, and gave moments to 13 of 22 that have no magnetic order. Its competing phases and elements may have used any of our builds. Put on one zero, their energies agreed within 0.13 meV per atom in nine of ten, but about one magnetic run in fifty ended in another state."}, "notes": ["The moments are spins alone, and a site's is that within a sphere whose radius is about 0.4 of its atom's shortest bond.", "The values with spin–orbit coupling rest on a further run, with no atom moved and the spins started along c. All the others leave it out.", "r²SCAN puts the magnetic metals Cr, Fe and Co too low in energy beside many of their compounds, so one that has been made can seem unstable, most of all where that element is among its competing phases.", "Plain r²SCAN's moments in the antiferromagnetic metals that we tested were about right where the measured ones are large, but 1 to 2 μB too high where those are about 2 μB or less. Plain r²SCAN also gives moments, small or large, to many metals that have no magnetic order."], "caution": "Some of these results are doubtful; see the notes after them.", "structure": {"cell": {"a": 5.334, "b": 9.79, "c": 11.299}, "sites": [["Y", "8i", 0, 0, 0.3566], ["Fe", "8e", 0.25, 0.25, 0], ["Rh", "4a", 0, 0, 0], ["Ir", "8f", 0.25, 0.25, 0.25], ["B", "16m", 0, 0.1617, 0.1273]], "relaxed_in": "r²SCAN", "starting_structure": "a calculated one from the Open Quantum Materials Database"}, "values": {"magnetic_order": "antiferromagnetic", "kind_of_order_is_decided_in_this_method": false, "net_moment_μB_per_formula_unit": 0.0, "site_moments_μB": {"Fe": [2.26, -2.26], "B": [0.06, -0.06]}, "with_spin_orbit": {"sizes_of_spin_moments_μB": {"Fe": 2.26}}, "without_it_on_the_same_k_points": {"sizes_of_spin_moments_μB": {"Fe": 2.26}}, "list_of_orders": [{"order": "the ground state's order (spins opposed in none of the Fe–Fe pairs at 2.66 Å, all at 4.92 Å, all at 5.60 Å and none at 5.63 Å)", "energy_meV_per_magnetic_atom": -2.1}, {"order": "parallel spins", "energy_meV_per_magnetic_atom": 0}, {"order": "spins opposed in none of the Fe–Fe pairs at 2.66 Å, all at 4.92 Å, all at 5.60 Å and half at 5.63 Å", "energy_meV_per_magnetic_atom": 5.5}, {"order": "spins opposed in none of the Fe–Fe pairs at 2.66 Å, all at 4.92 Å, all at 5.60 Å and all at 5.63 Å", "energy_meV_per_magnetic_atom": 22}, {"order": "spins opposed in all of the Fe–Fe pairs at 2.66 Å, none at 4.92 Å, all at 5.60 Å and none at 5.63 Å", "energy_meV_per_magnetic_atom": 51}]}, "ground_state": {"method": "r²SCAN", "program": "dft", "energy_above_hull_meV_per_atom": 65}, "notes_on_the_results": {"notes": ["By their coarse meshes of k-points, the list's energies can be several meV off.", "The magnetic order is undecided, since the lowest states are too close to rank with confidence. One of them has a net moment of 3.6 μB per formula unit, and the values are for another. Spins are parallel out to 2.67 Å, and opposed in all of the Fe–Fe pairs at 4.90 Å and in none at 5.33 Å. The spins form alternating (010) layers, 4.9 Å apart.", "This is the lowest state found from 16 collinear starts. The list's distances and energies, per Fe, are from rougher runs with fewer k-points, on the structure relaxed from parallel spins. With the two compared states relaxed and with the full k-points, this state lies 3.0 meV per Fe below parallel spins. The list leaves out further states, from +28 up."]}}